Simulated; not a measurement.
{"formula": "AlVO4", "space_group": "P-1", "property": "point defect", "of": {"defect": "Mg on Al's site", "site": ["Al", "2i", 0.4609, 0.383, 0.7101]}, "method": {"name": "DD-RSH-CAM supercell at one k-point, with the atoms held where r²SCAN left them after a search in PBEsol, and corrected for its size", "program": "VASP 6.6.1, with our DFT code for the band gap and the permittivities, and pydefect 0.10.1 for the correction", "known_error": "Four deep acceptors' levels were 0.4 to 1.2 eV deeper than measured."}, "notes": ["VASP then ran DD-RSH-CAM on four of the defect's structures and on the perfect cell, with the atoms held. Those are the states that were stable in r²SCAN or might become so, and the hybrid hasn't tested any other charge. The valence-band top is the perfect cell's highest level, moved by r²SCAN's step from its k-point to the true top, and the gap of 6.6 eV is DD-RSH-CAM's by our DFT code. DD-RSH-CAM's share of exact exchange falls from 100% at short range to 28% at long range, which is the inverse of the crystal's electronic permittivity, and is half way between at 0.3 Å. Where a band edge is made of d levels whose shell isn't full, DD-RSH-CAM's gap can be far too wide: by 1 to 3 eV in the monoxides from MnO to NiO (Liu et al., 2020, J. Phys.: Condens. Matter 32, 015502). In our tests it is 0.7 eV too wide in TiO₂, whose shell is empty, and in LiCoO₂, whose cobalt has no moment, it is 6.5 eV where HSE06 gives 4.2.", "This Mg has no valence electron left to give once the defect's charge is −1, so at +1 the further holes are on the host's atoms, some of which may have formed a new bond. Only the nearest neighbours are listed, so longer bonds may be left out.", "The remaining notes are on the crystal's structure and ground state.", "In our tests on thirteen oxides of pentavalent V, the gap in r²SCAN was from 13% narrower than the measured one to 30% wider, and more often wider."], "caution": "Some of these results are doubtful; see the notes after them.", "structure": {"cell": {"a": 6.523, "b": 7.744, "c": 9.12, "alpha": 96.21, "beta": 107.21, "gamma": 101.43}, "sites": [["Al", "2i", 0.0372, 0.1926, 0.4924], ["Al", "2i", 0.2509, 0.8003, 0.0918], ["Al", "2i", 0.4609, 0.383, 0.7101], ["V", "2i", 0.0029, 0.4963, 0.7552], ["V", "2i", 0.196, 0.1002, 0.8438], ["V", "2i", 0.4831, 0.1997, 0.3751], ["O", "2i", 0.0426, 0.2007, 0.9255], ["O", "2i", 0.0492, 0.0233, 0.6427], ["O", "2i", 0.0492, 0.349, 0.3522], ["O", "2i", 0.1553, 0.3684, 0.6741], ["O", "2i", 0.1594, 0.5976, 0.9319], ["O", "2i", 0.2486, 0.6353, 0.2365], ["O", "2i", 0.2529, 0.7972, 0.5326], ["O", "2i", 0.2577, 0.935, 0.9342], ["O", "2i", 0.3546, 0.2267, 0.5239], ["O", "2i", 0.3582, 0.0093, 0.246], ["O", "2i", 0.4562, 0.2427, 0.8612], ["O", "2i", 0.4778, 0.3818, 0.2852]], "relaxed_in": "r²SCAN", "starting_structure": "a calculated one from the Materials Project"}, "values": {"host_band_gap_eV": 6.61, "stable_charges": [1, 0, -1], "further_charges_may_be_stable": true, "transition_levels": [{"charges": "+1/0", "above_valence_band_eV": 1.02, "below_conduction_band_eV": 5.6}, {"charges": "0/-1", "above_valence_band_eV": 2.2, "below_conduction_band_eV": 4.41}]}, "ground_state": {"method": "r²SCAN", "program": "our DFT code", "energy_above_hull_meV_per_atom": 0, "magnetic_order": "none"}, "notes_on_the_results": {"notes": ["Charges from +1 to −1 were calculated, in a supercell of 108 atoms whose images lie 10.7 Å apart. There, at one mean-value k-point, away from Γ, VASP relaxed ten defect structures with PBEsol, and then, with r²SCAN, the best at each charge that the defect held. A relaxation stops, often at its first step in the second functional, once it is predicted to gain under 4 meV more in the first or 8 meV in the second, and that gain is counted. One that runs out of steps may have up to 50 meV left. The size correction (after Kumagai and Oba) uses a static permittivity of 7.8 to 9.4 by axis. Of three sites it is on the one that is lowest at a charge of −1, by 0.13 and 0.20 eV in PBEsol. Its other charges were started only there, and on another site its levels may differ.", "As the Fermi level rises through the gap, the defect's charge goes from +1 to 0, then −1. (+1/0) lies 1.02 eV above the valence-band top and 5.60 eV below the conduction-band bottom. (0/−1) lies 2.20 eV above the valence-band top and 4.41 eV below the conduction-band bottom.", "Counting from the valence-band top, the study from r²SCAN's energies, in HSE06's gap of 4.7 eV, has (0/−1) at 1.16 eV. That puts (0/−1) 3.55 eV below HSE06's conduction-band bottom. That study's energy at a charge of 0 isn't plain r²SCAN's, whose self-interaction tends to spread a carrier. The trapped hole's energy is taken from its orbital, as calculated in the same structure without that carrier.", "At a charge of −1, it has 5 O at 1.92 to 2.02 Å, where Al had 5 O at 1.78 to 1.90 Å. At a charge of 0, with one unpaired electron and 90% of the atoms' spin on two O and one V, it has 5 O at 1.95 to 1.99 Å, where Al had 5 O at 1.78 to 1.90 Å. At a charge of +1, it has 5 O at 1.89 to 2.02 Å, where Al had 5 O at 1.78 to 1.90 Å, and lies 0.3 Å off the site, and one O atom has moved 1.0 Å off its site.", "At a charge of 0, DD-RSH-CAM leaves a force of 2.5 eV/Å, net of any in the perfect cell, on an atom, so that state might gain up to some tenths of an eV by relaxing. With self-interaction taken out, the study in r²SCAN traps a hole 1.16 eV from the valence-band top, at a charge of 0. Methods can differ by half an eV or more on such a carrier, even on one structure.", "No starting structure put a second hole into the first one's distortion, so a state with two may lie lower than any here, which would deepen its level or add one.", "In the study in r²SCAN, the last hole at a charge of +1 is bound hardly more deeply, if at all, than one that traps itself in the perfect crystal, which gains 0.53 eV with its self-interaction avoided. So it may belong or pass to the host, and that charge may not be stable."]}, "run_times": {"this_property": ["Our DFT code, r²SCAN DFPT permittivity and Born charges with their ground state (36 atoms, 24 k-points, further k-points of its own for the field's response): 23 s on 16 vCPUs (AMD EPYC).", "Our DFT code, RPA@r²SCAN dielectric matrix at one q-point with its ground state (36 atoms, 2 k-points, 1,771 empty bands, 150 eV screening cutoff): 56 s on 16 vCPUs (AMD EPYC).", "Our DFT code, DD-RSH-CAM single point (36 atoms, 12 k-points): 2.7 min on 16 vCPUs (AMD EPYC).", "Our DFT code, DD-RSH-CAM's screened stand-in single point with band energies (36 atoms, 12 k-points, bands at 4 k-points): 4.1 min on 16 vCPUs (AMD EPYC).", "Our DFT code, r²SCAN single point (36 atoms, 24 k-points): 8 s on 16 vCPUs (AMD EPYC).", "Our DFT code, HSE06 single point with band energies (36 atoms, 12 k-points, bands at 4 k-points): 3.2 min on 16 vCPUs (AMD EPYC).", "Our DFT code, r²SCAN single point with band energies (36 atoms, 60 k-points, bands at 4 k-points): 13 s on 16 vCPUs (AMD EPYC).", "Our DFT code, r²SCAN DFPT Γ-point phonons, permittivity and Born charges with their ground state (36 atoms, 24 k-points, further k-points of its own for the field's response): 1.7 min on 16 vCPUs (AMD EPYC).", "pydefect, finite-size charge corrections, 17 runs: 2 to 3 s each on 4 vCPUs, summing to 40 s.", "Its runs, timed or not, include those on the perfect crystal, and the semilocal search for the defect's structures."]}}